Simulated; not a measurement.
{"formula": "Sr2Ir3CuSb4", "space_group": "P-4m2", "property": "Bader charges", "method": {"name": "r²SCAN, with Bader's analysis of the density", "program": "our DFT code", "known_error": "In our tests on over 100 crystals, our DFT code's and VASP's mean charges of an element differed by 0.01 e in the median, and by about 0.3 e at most, in perchlorates, where our DFT code's match a calculation with all the electrons."}, "notes": ["Sites are numbered by element in the order of the structure's list, and are given only where an element's atoms differ by 0.05 e or more.", "A Bader charge is not an oxidation state: in a salt it's usually smaller, and in an alloy it also counts how the atoms share the space.", "Our own script averages the atoms' charges, and gives any maximum of the density on a bond between two like atoms of a non-metal or metalloid to those atoms.", "Electrons between the atoms, as in an electride, count as an atom's unless the density has a maximum there.", "The values leave out spin–orbit coupling."], "values": {"mean_charges_e": {"Sr": 1.42, "Ir": -1.18, "Cu": -0.03, "Sb": 0.18}, "charges_of_unlike_sites_e": {"Ir1": -1.05, "Ir2": -1.24, "Sb1": 0.39, "Sb2": 0.38, "Sb3": -0.03}, "mean_basin_volumes_Å3": {"Sr": 18.6, "Ir": 25.6, "Cu": 16.2, "Sb": 23.2}}, "structure": {"cell": {"a": 4.634, "c": 10.397}, "sites": [["Sr", "2g", 0, 0.5, 0.2465], ["Ir", "1a", 0, 0, 0], ["Ir", "2g", 0, 0.5, 0.6197], ["Cu", "1b", 0.5, 0.5, 0], ["Sb", "1c", 0.5, 0.5, 0.5], ["Sb", "1d", 0, 0, 0.5], ["Sb", "2g", 0, 0.5, 0.8727]], "relaxed_in": "r²SCAN", "starting_structure": "a calculated one from the Alexandria database"}, "ground_state": {"method": "r²SCAN", "program": "our DFT code", "energy_above_hull_meV_per_atom": 62, "magnetic_order": "none"}, "run_times": {"this_property": ["Our DFT code, r²SCAN single point with Bader charges (10 atoms, 384 k-points): 46 s on 4 vCPUs (AMD EPYC)."]}}